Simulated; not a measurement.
{"formula": "In2Sn2S5", "space_group": "C2/m", "property": "orbital make-up of the electronic states", "method": {"name": "r²SCAN+rVV10, with Löwdin's projections of the states", "program": "our DFT code", "known_error": "In our tests on 61 crystals, our DFT code and VASP agreed within 0.05 eV on a centre and 1 point on a share nine times in ten, but another choice of orbitals often changes a share by 10 to 60% of itself, and typically moves a centre by 0.1 eV, or by 0.3 for an early metal's d and 0.7 for a metal's p."}, "notes": ["Our DFT code projects the states on free atoms' orbitals, made orthogonal by Löwdin's method, and our own script averages over energy, so counts and shares are approximate.", "A shell's centre is the mean energy of the middle 80% of its filled states, over all its element's atoms, and its marks are the means around their 10% and 90% points. Its count includes its share of the bonds, so a formally empty shell has one too.", "Energies are from the valence-band top, and states are counted down to −17 eV. A shell may have gaps between its marks, so its centre is a mean and needn't be a level. Weight in a distant band can pull a mark far out, and the centre too.", "The shares of the highest filled and the lowest empty state are means over any states that are degenerate with them. Those within 0.3 eV can differ, since a flatter band nearby can outweigh that state.", "The rest of the states lies in shells that aren't named, such as most elements' outer s, or in no orbital, as between the atoms.", "These states are calculated without spin–orbit coupling, which would split In 5p and Sn 5p."], "caution": "The crystal's structure or ground state is in some doubt; see the notes after the results.", "values": {"filled_shells": {"In 5s": {"electrons_per_atom": 1.0, "centre_eV": -7.73, "lower_mark_eV": -14.4, "upper_mark_eV": -5.1}, "In 5p": {"electrons_per_atom": 1.5, "centre_eV": null, "lower_mark_eV": null, "upper_mark_eV": -3.2}, "Sn 5s": {"electrons_per_atom": 1.9, "centre_eV": -5.86, "lower_mark_eV": -9.6, "upper_mark_eV": -1.0}, "Sn 5p": {"electrons_per_atom": 1.6, "centre_eV": null, "lower_mark_eV": null, "upper_mark_eV": -1.5}, "S 3p": {"electrons_per_atom": 4.6, "centre_eV": -3.79, "lower_mark_eV": -6.8, "upper_mark_eV": -1.8}}, "shares_within_0.3_eV_of_the_valence_band_top_percent": {"S 3p": 56, "Sn 5s": 24, "Sn 5p": 13, "In 5p": 2, "In 5s": 1, "the rest": 4}, "shares_within_0.3_eV_of_the_conduction_band_bottom_percent": {"In 5s": 34, "S 3p": 26, "Sn 5p": 17, "In 5p": 7, "Sn 5s": 1, "the rest": 16}, "shares_of_the_highest_filled_state_percent": {"S 3p": 58, "Sn 5s": 22, "Sn 5p": 16, "In 5s": 1, "the rest": 3}, "shares_of_the_lowest_empty_state_percent": {"In 5s": 35, "S 3p": 24, "Sn 5p": 16, "In 5p": 7, "Sn 5s": 1, "the rest": 17}}, "structure": {"cell": {"a": 13.94, "b": 3.985, "c": 10.263, "beta": 118.98}, "sites": [["In", "4i", 0.2236, 0, 0.6184], ["Sn", "4i", 0.4136, 0, 0.0979], ["S", "2a", 0, 0, 0], ["S", "4i", 0.2239, 0, 0.8496], ["S", "4i", 0.3749, 0, 0.5474]], "relaxed_in": "r²SCAN+rVV10", "starting_structure": "a calculated one from the Alexandria database"}, "ground_state": {"method": "r²SCAN+rVV10", "program": "our DFT code", "energy_above_hull_meV_per_atom": 149, "magnetic_order": "none"}, "notes_on_the_results": {"notes": ["Part of In 5p lies far down, among the s bands, which pull its lower mark down to −14.3 eV, and can pull its centre too, which comes out at −7.26 eV, so neither is given as a value.", "Part of Sn 5p lies far down, among the s bands, which pull its lower mark down to −13.3 eV, and can pull its centre too, which comes out at −4.90 eV, so neither is given as a value.", "The remaining notes are on the crystal's structure and ground state.", "In r²SCAN+rVV10, a gap as narrow as this crystal's is often half the real one, or less."]}, "run_times": {"this_property": ["Our DFT code, r²SCAN+rVV10 single point with density of states (9 atoms, 8×8×8 k-mesh, 15×15×15 k-mesh for the density of states): 74 s on 16 vCPUs (AMD EPYC)."]}}